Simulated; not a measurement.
{"formula": "BaSrSb2", "space_group": "Cm", "property": "Bader charges", "method": {"name": "r²SCAN+rVV10, with Bader's analysis of the density", "program": "our DFT code", "known_error": "In our tests on over 100 crystals, our DFT code's and VASP's mean charges of an element differed by 0.01 e in the median, and by about 0.3 e at most, in perchlorates, where our DFT code's match a calculation with all the electrons."}, "notes": ["A Bader charge is not an oxidation state: in a salt it's usually smaller, and in an alloy it also counts how the atoms share the space.", "Our own script averages the atoms' charges, and gives any maximum of the density on a bond between two like atoms of a non-metal or metalloid to those atoms.", "Electrons between the atoms, as in an electride, count as an atom's unless the density has a maximum there.", "The values leave out spin–orbit coupling."], "caution": "The crystal's structure or ground state is in some doubt; see the notes after the results.", "values": {"mean_charges_e": {"Ba": 1.23, "Sr": 1.4, "Sb": -1.32}, "mean_basin_volumes_Å3": {"Ba": 29.4, "Sr": 22.4, "Sb": 48.5}}, "structure": {"cell": {"a": 12.438, "b": 4.753, "c": 5.118, "beta": 100.56}, "sites": [["Ba", "2a", 0, 0, 0], ["Sr", "2a", 0.253, 0, 0.4894], ["Sb", "2a", 0.5336, 0, 0.5316], ["Sb", "2a", 0.7242, 0, 0.9464]], "relaxed_in": "r²SCAN+rVV10", "starting_structure": "a calculated one from the Alexandria database"}, "ground_state": {"method": "r²SCAN+rVV10", "program": "our DFT code", "energy_above_hull_meV_per_atom": 86, "magnetic_order": "none"}, "notes_on_the_results": {"notes": ["The remaining notes are on the crystal's structure and ground state.", "Another structure of this formula, one from OQMD in space group P-62m, lies 72 meV per atom below the crystal."]}, "run_times": {"this_property": ["Our DFT code, r²SCAN+rVV10 single point with Bader charges (4 atoms, 1,536 k-points): 27 s on 16 vCPUs (Intel Xeon)."]}}